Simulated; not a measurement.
{"formula": "Sr10Nb5O14N5", "space_group": "C2/m", "property": "band gap", "method": {"name": "HSE06, without phonons or spin–orbit coupling", "program": "dft", "known_error": "In our tests HSE06 left no gap in two magnets that are measured to have one of about 1 eV or more."}, "notes": ["The calculation keeps the crystal's symmetry, so it could miss a gap that needs orbitals or charges to order, or atoms to pair.", "The remaining notes are on the crystal's structure and ground state.", "Without a U, r²SCAN can turn an insulating oxide or halide with moments into a metal.", "r²SCAN can give a metal moments that are too large, or that the real one lacks, and can choose the wrong order."], "caution": "Some of these results are doubtful; see the notes after them.", "values": {"band_gap_eV": 0.0}, "structure": {"cell": {"a": 12.655, "b": 12.664, "c": 8.964, "beta": 134.35}, "sites": [["Sr", "4g", 0, 0.3566, 0], ["Sr", "8j", 0.0988, 0.144, 0.4015], ["Sr", "8j", 0.2031, 0.353, 0.8015], ["Nb", "2a", 0, 0, 0], ["Nb", "4i", 0.1987, 0, 0.8007], ["Nb", "4i", 0.4003, 0, 0.6019], ["O", "4g", 0, 0.1622, 0], ["O", "4i", 0.0918, 0, 0.8885], ["O", "4i", 0.3065, 0, 0.7053], ["O", "8j", 0.0918, 0.3401, 0.4099], ["O", "8j", 0.2047, 0.1598, 0.7978], ["N", "2c", 0, 0, 0.5], ["N", "4i", 0.2063, 0, 0.2983], ["N", "4i", 0.3965, 0, 0.1095]], "relaxed_in": "r²SCAN", "starting_structure": "a calculated one from the Materials Project"}, "ground_state": {"method": "r²SCAN", "program": "dft", "energy_above_hull_meV_per_atom": 100, "band_gap_eV": 0.0, "magnetic_order": "ferromagnetic"}, "notes_on_the_results": {"notes": ["Neither spin has a gap at the Fermi level in HSE06.", "HSE06's run for the gap ends with other moments than the ground state's: the net moment per formula unit goes from 1.00 to 1.33 μB.", "The remaining notes are on the crystal's structure and ground state.", "The ground state's Fermi level lies about 1.0 eV above a gap of about 0.6 eV, with 2 electrons between them for every 34 atoms."]}, "run_times": {"this_property": ["HSE06 single point with band energies, 2 runs (34 atoms, 3×3×3 k-mesh, bands at 12 k-points, spin-polarised): 68 to 82 s each on 32 vCPUs (AMD EPYC).", "PBEsol+U single point, 2 runs (34 atoms, 8 k-points, spin-polarised): 18 to 19 s each on 4 vCPUs (AMD EPYC).", "PBEsol+U search for the lowest filling of the orbitals (34 atoms, 8 k-points, spin-polarised, light settings): 69 s on 4 vCPUs (AMD EPYC).", "Together these used 87 vCPU-minutes."]}}